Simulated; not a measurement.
{"formula": "CuInO2", "space_group": "P6_3/mmc", "property": "point defect", "of": {"defect": "Cr on Cu's site"}, "method": {"name": "DD-RSH-CAM supercell at one k-point, with the atoms held where r²SCAN left them after a search in PBEsol, and corrected for its size", "program": "VASP 6.6.1, with our DFT code for the band gap and the permittivities, and pydefect 0.10.1 for the correction", "known_error": "Only four levels of V to Ni in semiconductors were checked, which were 0.5 eV from measured ones on average and up to 1.2."}, "notes": ["Charges from +3 to −1 were calculated, in a supercell of 72 atoms whose images lie 9.9 Å apart. There, at one mean-value k-point, away from Γ, VASP relaxed 26 defect structures with PBEsol, and then, with r²SCAN, the best at each charge that the defect held. A relaxation stops, often at its first step in the second functional, once it is predicted to gain under 4 meV more in the first or 8 meV in the second, and that gain is counted. One that runs out of steps may have up to 50 meV left. The size correction (after Kumagai and Oba) uses a static permittivity of 6.7 to 9.0 by axis.", "VASP then ran DD-RSH-CAM on five of the defect's structures and on the perfect cell, with the atoms held. Those are the states that were stable in r²SCAN or might become so, with any other spin that lay lowest in PBEsol but that neither of the two could hold, and the hybrid hasn't tested any other charge. The valence-band top is the perfect cell's highest level, moved by r²SCAN's step from its k-point to the true top, and the gap of 2.5 eV is DD-RSH-CAM's by our DFT code. DD-RSH-CAM's share of exact exchange falls from 100% at short range to 20% at long range, which is the inverse of the crystal's electronic permittivity, and is half way between at 0.4 Å. In our tests DD-RSH-CAM gives Cu₂O its measured gap, but makes those of CuCl, CuBr and CuI 0.5 to 0.8 eV too wide.", "The remaining notes are on the crystal's structure and ground state.", "r²SCAN binds monovalent Cu in oxides too weakly against divalent Cu and the metal, by about 0.1 eV for each Cu atom in our test against measurement. So it makes Cu₂O unstable against CuO and Cu, though the real one is stable.", "r²SCAN puts Cu's and Ag's filled d levels too high, so such a compound's gap is typically 0.8 to 1.5 eV too narrow, and can close."], "caution": "Some of these results are doubtful; see the notes after them.", "values": {"stable_charges": null, "transition_levels": null}, "structure": {"cell": {"a": 3.307, "c": 11.545}, "sites": [["Cu", "2c", "1/3", "2/3", 0.25], ["In", "2a", 0, 0, 0], ["O", "4f", "1/3", "2/3", 0.0916]], "relaxed_in": "r²SCAN", "starting_structure": "a calculated one from the Open Quantum Materials Database"}, "ground_state": {"method": "r²SCAN", "program": "our DFT code", "energy_above_hull_meV_per_atom": 21, "magnetic_order": "none"}, "notes_on_the_results": {"notes": ["Its levels in DD-RSH-CAM aren't settled, since not every run finished soundly.", "Counting from the valence-band top, the study from r²SCAN's energies, in HSE06's gap of 1.7 eV, has (+1/0) at 1.20 eV. That puts (+1/0) 0.48 eV below HSE06's conduction-band bottom.", "These further numbers aren't settled. By DD-RSH-CAM's own states, at +1, 0 and −1, (+1/0) lies 0.29 eV below the conduction-band bottom."]}, "run_times": {"this_property": ["Our DFT code, r²SCAN DFPT permittivity and Born charges with their ground state (8 atoms, 300 k-points, further k-points of its own for the field's response): 20 s on 16 vCPUs (AMD EPYC).", "Our DFT code, RPA@r²SCAN dielectric matrix at one q-point with its ground state (8 atoms, 9 k-points, 982 empty bands, 150 eV screening cutoff): 11 s on 16 vCPUs (AMD EPYC).", "Our DFT code, DD-RSH-CAM single point (8 atoms, 192 k-points): 27 s on 16 vCPUs (AMD EPYC).", "Our DFT code, DD-RSH-CAM's screened stand-in single point with band energies (8 atoms, 192 k-points, bands at 2 k-points): 37 s on 16 vCPUs (AMD EPYC).", "Our DFT code, r²SCAN single point (8 atoms, 98 k-points): 5 s on 4 vCPUs (AMD EPYC).", "Our DFT code, HSE06 single point with band energies (8 atoms, 192 k-points, bands at 2 k-points): 37 s on 16 vCPUs (AMD EPYC).", "Our DFT code, r²SCAN single point with band energies (8 atoms, 243 k-points, bands at 4 k-points): 5 s on 4 vCPUs (AMD EPYC).", "Our DFT code, r²SCAN DFPT Γ-point phonons, permittivity and Born charges with their ground state (8 atoms, 300 k-points, further k-points of its own for the field's response): 36 s on 16 vCPUs (AMD EPYC).", "pydefect, finite-size charge corrections, 26 runs: 2 to 3 s each on 4 vCPUs, summing to 58 s.", "Its runs, timed or not, include those on the perfect crystal, and the semilocal search for the defect's structures."]}}